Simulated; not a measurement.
{"fragment": "cyclo[CCHCHCHCHCH]", "formula": "C6H5", "face": "RuAl(100)", "about": "Part of a network of reactions for the thermal atomic layer deposition of RuAl on itself. The slab was cut from the crystal at rev-vdW-DF2's lattice (a = 2.993 Å), and is 8.8 Å thick, with its lowest 57% of atoms held and Al outermost. In rev-vdW-DF2 it had the lowest surface energy of 8 endings of 5 low-index faces that aren't polar, each in its smallest cell, at chemical potentials midway between those of the film's equilibria with its two neighbouring solids. In rev-vdW-DF2's tests of this slab with Cl, CO and an adatom, a finer k-mesh than the energies' moved an energy of adsorption by up to 0.02 eV (0.9%), a wider cell (where the site was the same) by 0.02 eV (0.9%), and more held layers by 0.02 eV (1.2%), where the percentages are of those energies' mean size.", "method": "Plane-wave PAW DFT. rev-vdW-DF2 made the structures and vibrations, from starts that learned potentials proposed, and r²SCAN+rVV10, optB88-vdW and RPBE are single points on those structures. optB88-vdW is close kin to rev-vdW-DF2, so their agreement shows little, and RPBE has no dispersion, so it binds large fragments too weakly. A star marks what is adsorbed. Each fragment is alone in its cell on a clean face, where a film that grows is crowded and rough. Energies are electronic, with no zero-point energy unless they say so. The slab is Al48Ru36, with its lowest 48 atoms held, in a cell of 1.07 nm² by 27.5 Å, with a dipole correction. Its k-mesh is 2×2 shifted for structures and 3×3 for energies, which are extrapolated from a Gaussian smearing of 0.2 eV. Each energy had a search for lower electronic states. rev-vdW-DF2's also tested for a magnet, and the other methods have spin only where it found one. Free molecules and solids were relaxed in rev-vdW-DF2 too, in cells and meshes of their own, and each method has one cutoff for them and the slab. Atoms count as bonded within 1.22 times the sum of their covalent radii plus 0.1 Å, and hollows of different stacking aren't told apart. Wavenumbers are with the slab held still, so by the reduced mass the stretch of a bond to one of its atoms is too low, by up to about half where that atom is much the lighter.", "search": "The learned potential PET-MAD relaxed 112 starts, which were made by docking it at random sites. It then tried 96 changes to the lowest. Another learned potential relaxed 144 more starts. DFT relaxed 5 of the proposed structures.", "known_errors": ["Against 9 binding energies of H, O and small molecules on Ru, Rh and Ir, derived from measurements, the mean absolute error was 0.33 eV (29% of the mean size) in rev-vdW-DF2, 0.49 (43%) in r²SCAN+rVV10, 0.33 (29%) in optB88-vdW and 0.29 (25%) in RPBE. In rev-vdW-DF2, all of them were too strong. RPBE's error is mostly that of NH₃ and two alkanes, which it binds too weakly or not at all. In rev-vdW-DF2, 7 differences between them of over 0.2 eV (0.61 on average) were 25% off, and 100% had the right sign. So rev-vdW-DF2 missed our pass mark (0.2 eV and 25%, with differences under 50% off and 85% right in sign). Trends between faces are barely tested. No measured case had a halogen, a precursor or a large ligand, or was on Mo or a compound.", "A random 75 early fragments were searched again, about three times as hard and from another seed. In rev-vdW-DF2 that found a state over 0.1 eV lower (3% of a mean formation energy) in 6 of them, by at most 0.8 eV. The larger ones among them had had about 50 to 65 starts on PET-MAD, where later ones have 112."], "first_starts_that_became_something_else_on_PET-MAD": {"cyclo[CCHCHCCHCH]* + H*": 3, "[CH]1[CH][CH]2[CH][CH][C]12*": 2, "cyclo[CCHCCHCHCH]* + H*": 1}, "formation_energy_eV": {"reaction": "6 CH4(g) → cyclo[CCHCHCHCHCH]* + 9.5 H2(g)", "rev-vdW-DF2": 6.11, "r²SCAN+rVV10": 7.11, "optB88-vdW": 5.91, "RPBE": 7.24, "range": "1.33 eV, 20% of their mean size (1.20 eV without RPBE)", "signs": "agree"}, "in_rev-vdW-DF2": {"bonded": "C to 1 Al", "bonds_to_the_slab_Å": {"C1–Al(s)": [2.01]}, "own_bonds_Å": {"C1–C2": 1.41, "C2–C4": 1.4, "C4–C6": 1.4, "C6–C8": 1.4, "C1–C10": 1.41, "C8–C10": 1.4}, "bader_charge_e": -0.85, "bader_charges_e": {"C1": -0.62, "C2": -0.06, "C4": -0.03, "C6": -0.03, "C8": -0.03, "C10": -0.06}, "work_function_eV": {"clean": 3.36, "with_it": 3.72}, "largest_move_of_a_slab_atom_Å": 0.28, "poses_and_their_eV_above_it_on_the_structures_mesh": [["C to 1 Al", 0.0], ["C to 1 Al (×4)", 0.36], ["C to 1 Al (×4)", 0.74]], "structure_Å": "C1 0.00 0.00 2.30; C2 1.17 0.26 3.05; H3 2.11 0.47 2.52; C4 1.18 0.26 4.44; H5 2.10 0.47 4.98; C6 0.00 -0.01 5.15; H7 0.00 -0.01 6.24; C8 -1.17 -0.27 4.44; H9 -2.10 -0.48 4.98; C10 -1.16 -0.26 3.05; H11 -2.11 -0.47 2.52; Al(s) 0.00 0.00 0.28"}, "run_times": ["a search for a fragment's poses with the learned potential PET-MAD (95 atoms): 926 s on 16 vCPUs (AMD EPYC).", "relaxations with a learned potential, and not DFT (95 atoms): 36 s on one shared H100.", "rev-vdW-DF2 relaxation of a slab, 6 runs (84 to 95 atoms): 28 to 455 s each on 16 vCPUs (AMD EPYC).", "rev-vdW-DF2 single point on a slab, with a search for lower electronic states, 3 runs (84 to 95 atoms): 16 to 391 s each on 16 vCPUs (AMD EPYC).", "r²SCAN+rVV10 single point on a slab, with a search for lower electronic states, 2 runs (84 to 95 atoms): 105 to 204 s each on 16 vCPUs (AMD EPYC).", "optB88-vdW single point on a slab, with a search for lower electronic states, 2 runs (84 to 95 atoms): 30 to 59 s each on 16 vCPUs (AMD EPYC).", "RPBE single point on a slab, with a search for lower electronic states, 2 runs (84 to 95 atoms): 25 to 40 s each on 16 vCPUs (AMD EPYC).", "rev-vdW-DF2 force constants of an adsorbate by finite differences in the DFT code, 2 runs (95 atoms): 573 to 630 s each on 16 vCPUs (AMD EPYC)."]}